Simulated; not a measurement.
{"what": "The least recoil energy that knocks Ir off a surface, as in sputtering and in the ion step of plasma atomic layer etching", "surface": "bare Ir(111)", "kick": "It's given to the Ir atom, 25° from the outward normal, towards one azimuth that was drawn at random from those with no atom straight ahead.", "series": "Other records change the material, its ending, the modifier, its coverage, the kicked atoms or the angle.", "method": "Born–Oppenheimer molecular dynamics in plane-wave PAW DFT, with r²SCAN in VASP, a cutoff of 400 eV and no dipole correction. It has a shifted 2×2 mesh, Gaussian smearing of 0.2 eV, whose free energy it follows, and the PAW file Ir.", "search": "The kicked atoms are given one common velocity, and the rest start still, at 0 K. Velocity Verlet moves them on VASP's forces, with no thermostat and a time step that keeps each move under about 0.1 Å. As bonds stretch, the electrons are solved again from spin-polarised starts, and a lower state is taken. A trial near the threshold then goes back to about where that state became the lower. The energy that it still gains is added to the outward motion of the kicked atoms and their ligands. A trial ends once the leading atom has turned back, or has come clear, with whatever it carries, by 2.5 Å more than the covalent radii's sum and at least 4 Å, or by 0.8 Å less once it's over the whole slab and pulled by under 0.2 eV/Å. One that does neither in 1.6 ps or 700 steps, or that nears the slab's next image, counts as not leaving. One that is clear counts as leaving if it has energy to spare. That is its kinetic energy along the normal, less the binding that remains and the numerical drift of the total energy, of which a hot molecule, or one with atoms that weren't kicked, is charged only its rise's share. The binding comes from the slab and the fragment calculated apart, each neutral and as it stands. Kicks are tried until one that takes it off and one that doesn't lie within 6%. That assumes that a stronger kick never does less, which can fail where the atom runs into others or can take them with it. Where that seemed likely, a weaker kick was tried too.", "limits": "This is one site and one direction, and counts only the first flight. What leaves is taken to be neutral, and the electrons stay in their lowest state that was found. Their total spin is free to change, which a real flight may be too quick for, and would then cost more. There are no vibrations, which would spread the threshold, and no spin–orbit coupling, which would lower it for a heavy open-shell atom. It isn't the ion energy at which sputtering begins, since an ion passes on only part of its energy, and that has to be turned outwards.", "check_against_measurements": "Three thresholds in r²SCAN were checked against electron-beam damage. A threshold's largest part is the energy to free an atom, which was checked by 24 elements' cohesive energies, without zero-point or spin–orbit terms. In r²SCAN those are a mean of 0.36 eV (6%) off, and the differences between elements 0.51 eV (25%), of which 94% have the right sign. The three thresholds meet the marks that were set beforehand, but those differences miss theirs, of 20%, so a comparison between elemental solids is rough. Ir's own cohesive energy is 7.11 eV, 2.4% over the measured one (Kittel, 2005).", "slab": "Ir₆₀, over 76 Å². The slab was cut from the bulk crystal, with 5 atomic layers. The lowest 2 are held at the bulk's places. Its lattice is r²SCAN+rVV10's, from our DFT code. Its free atoms were relaxed in r²SCAN in VASP, to a largest force of 0.03 eV/Å. The relaxation was local, and in this one cell, so it can miss a reconstruction of the real face.", "threshold_in_r²SCAN": {"eV": 11.9, "between_eV": [11.61, 12.25], "found": "as the middle of those two kicks, to within 2.7%", "the_Ir_leaves_just_above_it_as": "Ir", "ratio_to_the_frozen_removal_energy": 1.33}, "the_kicked_atoms": {"about": "In r²SCAN, before the kick. Bonds are judged by distance, up to 1.25 times the covalent radii's sum, but none is counted between a compound's cations, and only one for an H on a non-metal. Bader's charges scatter by about 0.1 e between like atoms.", "kicked_mass_Da": 192.2, "depth_of_the_Ir_under_the_highest_atom_Å": 0.0, "bonds_to_the_rest_Å": {"Ir–Ir": [2.68, 2.68, 2.69, 2.71, 2.71, 2.71, 2.71, 2.71, 2.71]}, "Bader_charges_e": {"the_kicked_Ir": -0.06, "mean_of_the_atoms_that_hold_it": {"Ir": -0.02}}}, "frozen_removal_energy": {"about": "The energy to take the kicked atoms far away with every atom frozen, theirs and the slab's, as single points on the r²SCAN structure. The slab and the free atoms are each neutral, and each the lowest that a few starting spins led to. The other methods start from r²SCAN's electronic states, and only rVV10 has long-range dispersion. Nothing relaxes, so it's more than a desorption energy.", "eV": {"r²SCAN": 8.94, "r²SCAN+rVV10": 9.4, "PBEsol": 10.39, "RPBE": 8.05}, "the_methods": "agree that it costs energy", "spread_eV": 2.34, "spread_%_of_r²SCAN's": 26.2, "moments_in_r²SCAN_μB": {"free Ir": 3, "the slab that is left": 0.13}}, "trials_in_r²SCAN": [{"kick_eV": 11.61, "outcome": "the Ir turned back", "after_fs": 362, "steps_calculated": 82, "highest_rise_Å": 3.92, "gained_by_changes_of_spin_state_eV": 0.02, "drift_of_the_total_energy_%_of_the_kick": 0.3}, {"kick_eV": 12.25, "outcome": "Ir leaves", "after_fs": 362, "steps_calculated": 86, "highest_rise_Å": 4.76, "kinetic_energy_along_the_normal_eV": 0.16, "binding_that_remains_eV": 0.12, "spare_eV": 0.1, "gained_by_changes_of_spin_state_eV": 0.02, "drift_of_the_total_energy_%_of_the_kick": -0.5}, {"kick_eV": 12.92, "outcome": "Ir leaves", "after_fs": 274, "steps_calculated": 74, "highest_rise_Å": 4.8, "kinetic_energy_along_the_normal_eV": 0.76, "binding_that_remains_eV": 0.12, "spare_eV": 0.67, "gained_by_changes_of_spin_state_eV": 0.02, "drift_of_the_total_energy_%_of_the_kick": -0.2}, {"kick_eV": 14.15, "outcome": "Ir leaves", "after_fs": 225, "steps_calculated": 69, "highest_rise_Å": 4.86, "kinetic_energy_along_the_normal_eV": 1.87, "binding_that_remains_eV": 0.1, "spare_eV": 1.78, "gained_by_changes_of_spin_state_eV": 0.02, "drift_of_the_total_energy_%_of_the_kick": -0.1}], "the_slowest_flight_that_left": {"about": "In r²SCAN, after the kick of 12.25 eV. The rise, the kinetic energy and the pull are along the normal, for the centre of mass of the kicked atoms with any ligands that hung on them, less any that have broken away. Their moment is that within the PAW spheres, which hold only part of it.", "columns": ["fs", "rise_Å", "kinetic_energy_eV", "the_cell's_potential_energy_eV", "pull_back_eV_per_Å", "moment_μB"], "rows": [[18.33, 0.57, 9.09, 1.24, 2.11, 0.0], [34.98, 1.06, 8.18, 2.41, 1.84, 1.04], [52.63, 1.55, 7.09, 3.51, 2.69, 1.41], [71.57, 2.03, 5.59, 4.76, 3.43, 1.69], [95.93, 2.55, 3.81, 6.12, 3.25, 1.98], [123.13, 3.03, 2.37, 7.24, 2.78, 2.16], [162.77, 3.54, 1.15, 8.41, 1.93, 2.35], [217.99, 4.02, 0.49, 9.07, 0.87, 2.48], [305.66, 4.52, 0.23, 9.14, 0.29, 2.53]], "hardest_pull_eV_per_Å": 3.43, "at_a_rise_of_Å": 2.03, "as_Ir_comes_clear": {"angle_from_the_normal_deg": 75, "kinetic_energy_of_its_sideways_motion_eV": 2.35, "kinetic_energy_of_the_slab_eV": 0.51, "largest_move_of_an_atom_of_the_slab_Å": 0.16}}, "least_energy_of_a_particle_that_could_give_the_kick": {"about": "By the kinematics of one elastic head-on collision, from the r²SCAN threshold. They hold only for one direct hit from behind the atom, as by an electron that has crossed a thin foil, and aren't thresholds for a plasma's ions.", "an_ion_eV": {"He": 149.0, "Ne": 34.7, "Ar": 20.9, "Kr": 14.1, "Xe": 12.4}, "an_electron_keV": 642.0}, "tests_of_the_method": {"The frozen removal energy in r²SCAN on a shifted 4×4 mesh": {"eV": 8.91, "difference_eV": -0.03, "difference_%": -0.4}}, "structure": {"about": "In Å, with atoms counted from 0.", "cell": [[9.391, 0.0, 0.0], [-4.695, 8.133, 0.0], [0.0, 0.0, 22.8]], "symbols": ["Ir", "Ir", "Ir", "Ir", "Ir", "Ir", "Ir", "Ir", "Ir", "Ir", "Ir", "Ir", "Ir", "Ir", "Ir", "Ir", "Ir", "Ir", "Ir", "Ir", "Ir", "Ir", "Ir", "Ir", "Ir", "Ir", "Ir", "Ir", "Ir", "Ir", "Ir", "Ir", "Ir", "Ir", "Ir", "Ir", "Ir", "Ir", "Ir", "Ir", "Ir", "Ir", "Ir", "Ir", "Ir", "Ir", "Ir", "Ir", "Ir", "Ir", "Ir", "Ir", "Ir", "Ir", "Ir", "Ir", "Ir", "Ir", "Ir", "Ir"], "positions": [[-1.565, 2.711, 2.0], [-1.565, 5.422, 2.0], [-3.913, 6.777, 2.0], [0.783, 1.356, 2.0], [0.783, 4.066, 2.0], [3.13, 0.0, 2.0], [3.13, 2.711, 2.0], [3.13, 5.422, 2.0], [0.783, 6.777, 2.0], [5.478, 1.356, 2.0], [5.478, 4.066, 2.0], [7.826, 0.0, 2.0], [-0.783, 1.356, 4.214], [-0.783, 4.066, 4.214], [-3.13, 5.422, 4.214], [1.565, 0.0, 4.214], [1.565, 2.711, 4.214], [-0.783, 6.777, 4.214], [3.913, 1.356, 4.214], [3.913, 4.066, 4.214], [1.565, 5.422, 4.214], [6.261, 0.0, 4.214], [6.261, 2.711, 4.214], [3.913, 6.777, 4.214], [-0.001, -0.002, 6.434], [-0.001, 2.709, 6.434], [-2.349, 4.065, 6.434], [-2.349, 6.776, 6.434], [2.347, 1.354, 6.434], [-0.001, 5.42, 6.434], [4.694, -0.002, 6.434], [4.694, 2.709, 6.434], [2.347, 4.065, 6.434], [2.347, 6.775, 6.434], [7.042, 1.354, 6.434], [4.694, 5.42, 6.434], [-3.917, 6.77, 8.661], [0.778, 1.348, 8.661], [-1.57, 2.703, 8.66], [-1.57, 5.414, 8.66], [3.126, -0.008, 8.661], [0.778, 4.059, 8.661], [0.778, 6.77, 8.661], [5.474, 1.348, 8.661], [3.126, 2.703, 8.66], [3.126, 5.414, 8.661], [7.821, -0.008, 8.661], [5.474, 4.059, 8.661], [-3.131, 5.421, 10.842], [1.566, 0.0, 10.842], [-0.783, 1.355, 10.842], [-0.782, 4.066, 10.842], [-0.782, 6.778, 10.842], [1.565, 2.712, 10.842], [1.565, 5.421, 10.842], [6.261, 0.0, 10.842], [3.912, 1.355, 10.842], [3.913, 4.066, 10.842], [3.913, 6.778, 10.842], [6.261, 2.711, 10.842]], "held_atoms": [0, 1, 2, 3, 4, 5, 6, 7, 8, 9, 10, 11, 12, 13, 14, 15, 16, 17, 18, 19, 20, 21, 22, 23], "kicked_atoms": [48], "direction_of_the_kick": [-0.19, -0.377, 0.906], "moves_of_over_0.2_Å_by_the_end_of_the_trial_at_12.25_eV": {"Ir 48": [-2.42, -4.81, 4.76]}}, "run_times": ["r²SCAN relaxation in VASP (60 atoms): 1,161 s on 32 vCPUs (AMD EPYC).", "single point in VASP (r²SCAN), 7 runs (59 to 60 atoms): 275 to 950 s each on 32 vCPUs (AMD EPYC, Intel Xeon).", "single points of a free atom or molecule in VASP, in several spin states (r²SCAN) (1 atoms): 1,079 s on 16 vCPUs (AMD EPYC).", "a leg of a r²SCAN trajectory in VASP, 19 runs (60 atoms): 1,845 to 9,438 s each on 32 vCPUs (AMD EPYC, Intel Xeon).", "single points in VASP (r²SCAN, r²SCAN+rVV10, PBEsol, RPBE), 2 runs (59 to 60 atoms): 259 to 803 s each on 32 vCPUs (AMD EPYC).", "single points of a free atom or molecule in VASP, in several spin states (r²SCAN, r²SCAN+rVV10, PBEsol, RPBE) (1 atoms): 1,792 s on 16 vCPUs (AMD EPYC).", "r²SCAN single point in VASP, with Bader's charges by critic2 (60 atoms): 293 s on 32 vCPUs (Intel Xeon)."]}